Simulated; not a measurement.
{"formula": "Zr2Mn2Si2C", "space_group": "C2/m", "property": "magnetic moments under pressure", "method": {"name": "r²SCAN, from cells of slightly less and more volume with the shape and atoms relaxed, at 0 K", "program": "dft", "known_error": "In our tests of r²SCAN on three strongly magnetic metals, the net moment's fall with pressure was within 12% of the measured one in two of them, but three times too small in YFe₂, and in 29 crystals whose d ln m/d ln V was 1 or more, another meta-GGA found no magnetic order in half, and typically differed by a factor of two in the rest."}, "notes": ["The remaining notes are on the crystal's structure and ground state.", "r²SCAN can give a metal moments that are too large, or that the real one lacks, and can choose the wrong order."], "structure": {"cell": {"a": 10.228, "b": 3.633, "c": 6.529, "beta": 125.47}, "sites": [["Zr", "4i", 0.435, 0, 0.7099], ["Mn", "4i", 0.2068, 0, 0.0924], ["Si", "4i", 0.1417, 0, 0.672], ["C", "2a", 0, 0, 0]], "relaxed_in": "r²SCAN", "starting_structure": "a calculated one from the Alexandria database"}, "values": {"log_moment_slope_with_log_volume": 2.83, "hydrostatic_bulk_modulus_GPa": 158}, "ground_state": {"method": "r²SCAN", "program": "dft", "energy_above_hull_meV_per_atom": 65, "magnetic_order": "antiferromagnetic"}, "notes_on_the_results": {"notes": ["With 2% less and more volume (steps of 0.02 in ln V), and the shape and atoms relaxed, in the same magnetic order, the pressure changes by +3.35 and −2.97 GPa, which is a bulk modulus of 158 GPa. Each 1% of volume changes a by 0.38%, b by 0.24% and c by 0.37%, and the angles too.", "The integral of the spin density's size, which is 0.66 μB per atom, changes by −5.41% when squeezed and by +5.92% when stretched, so d ln m/d ln V is 2.83."]}, "run_times": {"this_property": ["r²SCAN relaxation in a fixed cell, 9 runs (14 atoms, 540 k-points, spin-polarised): from 31 s (2 steps) to 55 s (4 steps) on 16 vCPUs (AMD EPYC), summing to 6.3 min."]}}